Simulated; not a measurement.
{"formula": "RbCaAlTe3", "space_group": "Cmcm", "property": "effective masses", "method": {"name": "r²SCAN+rVV10 without spin–orbit coupling or phonons, as the bare bands' conductivity masses, averaged over each edge's carriers at 300 K", "program": "The DFT code and BoltzTraP2 26.3.1", "known_error": "In our tests against HSE06 with spin–orbit coupling, r²SCAN's mean masses were 8% off for the electrons of 12 semiconductors and 13% off for the holes of nine, which were mostly too light."}, "notes": ["A carrier's mass is the harmonic mean over directions.", "The distance to the next band is the least at one k-point, among the states within 0.1 eV of the edge.", "Spin–orbit coupling on its heavy atoms can change the masses markedly.", "The remaining notes are on the crystal's structure and ground state.", "The gap in r²SCAN+rVV10 is typically 20 to 30% too narrow, by our tests.", "With spin–orbit coupling a gap in r²SCAN+rVV10 is usually too narrow, so it needn't be nearer the real one than the gap without."], "structure": {"cell": {"a": 4.391, "b": 16.089, "c": 12.057}, "sites": [["Rb", "4c", 0, 0.2575, 0.25], ["Ca", "4a", 0, 0, 0], ["Al", "4c", 0, 0.5457, 0.25], ["Te", "4c", 0, 0.9416, 0.25], ["Te", "8f", 0, 0.3689, 0.5693]], "relaxed_in": "r²SCAN+rVV10", "starting_structure": "a calculated one from the Open Quantum Materials Database"}, "values": {"electron_mass_mₑ": 0.35, "electron_masses_by_direction_mₑ": {"along a": 0.16, "along c": 0.66, "along b": 1.4}, "electron_density_of_states_mass_mₑ": 0.47, "effective_density_of_conduction_states_at_300_K_per_cm3": 8.1e+18, "conduction_bottom_at": "Γ", "distance_to_the_next_conduction_band_eV": 0.27, "hole_mass_mₑ": 0.71, "hole_masses_by_direction_mₑ": {"along a": 0.26, "along b": 2.4, "along c": 40}, "hole_density_of_states_mass_mₑ": 2.0, "effective_density_of_valence_states_at_300_K_per_cm3": 6.9e+19, "valence_top_at": "Γ", "distance_to_the_next_valence_band_eV": 0.0}, "ground_state": {"method": "r²SCAN+rVV10", "program": "dft", "energy_above_hull_meV_per_atom": 32, "magnetic_order": "none"}, "run_times": {"this_property": ["r²SCAN+rVV10 single point with band energies, 6 runs (12 atoms, 24 k-points): from 11 s (bands at 34 k-points) to 38 s (bands at 320 k-points) on 16 vCPUs (Intel Xeon), summing to 2.4 min.", "BoltzTraP2, band interpolation and Boltzmann transport (12 atoms, 6 bands, 547 irreducible k-points): 9 s on 4 vCPUs (AMD EPYC).", "Together these used 40 vCPU-minutes."]}}